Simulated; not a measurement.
{"formula": "BaSr2(PO4)2", "space_group": "R-3m", "property": "elastic stiffness", "method": {"name": "r²SCAN, from the stresses under strains of about 1% with the atoms relaxed, at 0 K", "program": "dft", "known_error": "In our tests of r²SCAN on semiconductors and insulators without moments, the bulk modulus was typically 6% from the measured one (167 crystals), and the shear modulus 4%, mostly too high (57)."}, "notes": ["The constants are the independent ones, in Voigt's notation, with x along a and y in the plane of a and b.", "The first three moduli are a polycrystal's, as Hill's means of Reuss's and Voigt's bounds, and they give the sound speeds and the Debye temperature. The hydrostatic bulk modulus is a single crystal's, in the limit of zero pressure. The minimum conductivity is Cahill's estimate of what vibrations alone would carry in the same solid fully disordered, at high temperature, and isn't the crystal's.", "An elastically stable crystal can still have unstable vibrations.", "The remaining notes are on the crystal's structure and ground state.", "The gap in r²SCAN is typically 20 to 30% too narrow, by our tests."], "values": {"bulk_modulus_GPa": 90.8, "shear_modulus_GPa": 44.5, "young_modulus_GPa": 115, "poisson_ratio": 0.29, "elastically_stable": true, "elastic_constants_GPa": {"C11": 150, "C12": 61.1, "C13": 55.1, "C33": 174, "C44": 44.4, "C14": -15.0}, "density_g_per_cm3": 4.81, "hydrostatic_bulk_modulus_GPa": 90.7, "bulk_modulus_bounds_GPa": [90.7, 90.9], "shear_modulus_bounds_GPa": [42.0, 47.0], "universal_anisotropy_index": 0.6, "bulk_over_shear_modulus": 2.04, "young_moduli_along_x_y_z_GPa": [109, 109, 146], "linear_compressibilities_along_x_y_z_per_TPa": [3.87, 3.87, 3.29], "longitudinal_sound_speed_km_per_s": 5.59, "transverse_sound_speed_km_per_s": 3.04, "mean_sound_speed_km_per_s": 3.39, "debye_temperature_K": 426, "minimum_lattice_thermal_conductivity_W_per_m_K": 1.2}, "structure": {"cell": {"a": 5.448, "c": 20.258}, "sites": [["Ba", "3a", 0, 0, 0], ["Sr", "6c", 0, 0, 0.208], ["P", "6c", 0, 0, 0.4101], ["O", "6c", 0, 0, 0.3341], ["O", "18h", 0.1541, 0.8459, 0.5636]], "relaxed_in": "r²SCAN", "starting_structure": "a calculated one from the Materials Project"}, "ground_state": {"method": "r²SCAN", "program": "dft", "energy_above_hull_meV_per_atom": 13, "magnetic_order": "none"}, "run_times": {"this_property": ["r²SCAN relaxation in a fixed cell for the elastic constants, 5 runs (13 atoms, 128 k-points): from 12 s (3 steps) to 33 s (5 steps) on 4 vCPUs, summing to 2.0 min."]}}